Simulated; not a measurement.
{"formula": "Y2ScAlO", "space_group": "P4/mmm", "property": "electric field gradients and quadrupole couplings", "method": {"name": "r²SCAN", "program": "dft", "known_error": "In our tests on 74 crystals, 83 quadrupole couplings of various elements lay typically 10% from the measured ones, and within 25% four times in five, though small ones can be far off."}, "notes": ["The gradients are for atoms at rest. Vzz is the tensor's principal value of largest size. A coupling is the size of eQVzz/h, for the isotope's tabulated quadrupole moment Q (Stone, IAEA, INDC(NDS)-0833, 2021)."], "caution": "Some of these results are doubtful; see the notes after them.", "values": {"sites": {"Y": {"Vzz_1e21_V_per_m2": -1.95, "asymmetry": 0.27}, "Sc": {"Vzz_1e21_V_per_m2": -4.66, "asymmetry": 0.0, "isotope": "45Sc", "quadrupole_coupling_size_MHz": 24.8, "highest_NQR_line_MHz": 5.31}, "Al": {"Vzz_1e21_V_per_m2": -0.85, "asymmetry": 0.0, "Vzz_axis": "along c", "isotope": "27Al", "quadrupole_coupling_size_MHz": 3.01, "highest_NQR_line_MHz": 0.902}, "O": {"Vzz_1e21_V_per_m2": -0.89, "asymmetry": 0.0, "isotope": "17O", "quadrupole_coupling_size_MHz": 0.548, "highest_NQR_line_MHz": 0.164}}}, "structure": {"cell": {"a": 4.754, "c": 4.35}, "sites": [["Y", "2e", 0, 0.5, 0.5], ["Sc", "1a", 0, 0, 0], ["Al", "1c", 0.5, 0.5, 0], ["O", "1b", 0, 0, 0.5]], "relaxed_in": "r²SCAN", "starting_structure": "a calculated one from the Alexandria database"}, "ground_state": {"method": "r²SCAN", "program": "dft", "energy_above_hull_meV_per_atom": 14, "magnetic_order": "none"}, "notes_on_the_results": {"notes": ["By Löwdin's projections, Al's p orbital along the axis of Vzz holds 0.89 electrons, and the two across it 0.89 each on average. These counts move charge from anions to cations, so they compare only between sites with like neighbours, and to about 0.03 electron. In our tests an imbalance of under 0.2 electron followed the gradient poorly.", "At Y, Sc and O, a coarser mesh of k-points may change the gradient by up to a quarter, or by 0.04 × 10²¹ V/m² where it is small."]}, "run_times": {"this_property": ["r²SCAN single point with electric field gradients, 2 runs (5 atoms): 9 s (1,936 k-points) and 16 s (3,744 k-points) on 4 vCPUs (AMD EPYC).", "r²SCAN single point (5 atoms, 864 k-points): 6 s on 4 vCPUs (AMD EPYC).", "Together these used 2.1 vCPU-minutes."]}}